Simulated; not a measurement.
{"formula": "C26H38CuN4O8", "space_group": "P1", "property": "band gap", "method": {"name": "HSE06, without phonons or spin–orbit coupling", "program": "dft", "known_error": "In our tests on nine magnetic oxides of copper, HSE06's gap was always wider than the measured one, by 1.4 eV on average."}, "notes": ["The least direct gap is taken within one spin.", "Excitations within a partly filled d shell can absorb light far below this gap.", "Coordinates of k are in the reciprocal axes of the conventional cell.", "The remaining notes are on the crystal's structure and ground state.", "r²SCAN binds monovalent Cu in oxides too weakly against divalent Cu and the metal, by about 0.1 eV for each Cu atom in our test against measurement. So it makes Cu₂O unstable against CuO and Cu, though the real one is stable.", "r²SCAN+rVV10 can choose the wrong magnetic order, or give one to a crystal that really has none."], "caution": "The crystal's structure or ground state is in some doubt; see the notes after the results.", "values": {"band_gap_eV": 4.14, "gap_type": "between opposite spins", "valence_top_at": "zone-boundary point k = (0.5, 0.5, 0)", "conduction_bottom_at": "zone-boundary point k = (0.5, 0, 0.5)", "least_direct_gap_eV": 4.62, "least_direct_gap_at": "zone-boundary point k = (0.5, 0, 0.5)", "sizes_of_the_largest_moments_within_atomic_spheres_μB": {"Cu": 0.74}}, "structure": {"cell": {"a": 6.471, "b": 10.142, "c": 10.527, "alpha": 90.88, "beta": 81.61, "gamma": 87.14}, "sites": [["N", "1a", 0.0035, 0.0043, 0.0068], ["N", "1a", 0.0312, 0.1847, 0.8994], ["N", "1a", 0.5195, 0.575, 0.3411], ["N", "1a", 0.5576, 0.6292, 0.5354], ["H", "1a", 0.0734, 0.1725, 0.5178], ["H", "1a", 0.0604, 0.8319, 0.0956], ["H", "1a", 0.0988, 0.0813, 0.6558], ["H", "1a", 0.1319, 0.356, 0.8159], ["H", "1a", 0.0896, 0.9941, 0.2832], ["H", "1a", 0.0701, 0.8677, 0.7324], ["H", "1a", 0.0802, 0.6944, 0.724], ["H", "1a", 0.0913, 0.4872, 0.1029], ["H", "1a", 0.0578, 0.3247, 0.1569], ["H", "1a", 0.1514, 0.7875, 0.5827], ["H", "1a", 0.2573, 0.2178, 0.6173], ["H", "1a", 0.1424, 0.466, 0.3346], ["H", "1a", 0.2588, 0.5767, 0.4917], ["H", "1a", 0.331, 0.9515, 0.9992], ["H", "1a", 0.2935, 0.3653, 0.0602], ["H", "1a", 0.3652, 0.1856, 0.8638], ["H", "1a", 0.2797, 0.2254, 0.3102], ["H", "1a", 0.3833, 0.7901, 0.8162], ["H", "1a", 0.4224, 0.9895, 0.6849], ["H", "1a", 0.433, 0.3236, 0.3954], ["H", "1a", 0.5046, 0.8922, 0.5449], ["H", "1a", 0.4878, 0.9057, 0.1813], ["H", "1a", 0.5189, 0.2807, 0.2314], ["H", "1a", 0.5457, 0.5058, 0.1551], ["H", "1a", 0.5065, 0.0069, 0.3164], ["H", "1a", 0.5648, 0.0705, 0.1621], ["H", "1a", 0.5955, 0.2865, 0.7462], ["H", "1a", 0.6632, 0.6548, 0.7078], ["H", "1a", 0.661, 0.8947, 0.6707], ["H", "1a", 0.6841, 0.2012, 0.6002], ["H", "1a", 0.7105, 0.1225, 0.745], ["H", "1a", 0.7285, 0.1169, 0.9713], ["H", "1a", 0.808, 0.8411, 0.2691], ["H", "1a", 0.8342, 0.5985, 0.2503], ["H", "1a", 0.8853, 0.6661, 0.5003], ["H", "1a", 0.9348, 0.369, 0.6487], ["H", "1a", 0.8557, 0.0456, 0.3842], ["H", "1a", 0.9274, 0.1276, 0.2391], ["Cu", "1a", 0.5684, 0.61, 0.9574], ["C", "1a", 0.1018, 0.1808, 0.6173], ["C", "1a", 0.1592, 0.7814, 0.6858], ["C", "1a", 0.2142, 0.0219, 0.9739], ["C", "1a", 0.231, 0.135, 0.9066], ["C", "1a", 0.1714, 0.4006, 0.1377], ["C", "1a", 0.2679, 0.4306, 0.2583], ["C", "1a", 0.3024, 0.667, 0.1903], ["C", "1a", 0.3851, 0.781, 0.7123], ["C", "1a", 0.4001, 0.5308, 0.7363], ["C", "1a", 0.382, 0.3082, 0.3021], ["C", "1a", 0.4201, 0.5931, 0.4604], ["C", "1a", 0.4196, 0.5416, 0.23], ["C", "1a", 0.5007, 0.8958, 0.6493], ["C", "1a", 0.5117, 0.6499, 0.6743], ["C", "1a", 0.5789, 0.9816, 0.2182], ["C", "1a", 0.7182, 0.2178, 0.6977], ["C", "1a", 0.7269, 0.6012, 0.3387], ["C", "1a", 0.7506, 0.6353, 0.4609], ["C", "1a", 0.7866, 0.8106, 0.0081], ["C", "1a", 0.8177, 0.396, 0.9058], ["C", "1a", 0.8061, 0.9334, 0.2171], ["C", "1a", 0.8954, 0.1034, 0.9604], ["C", "1a", 0.9338, 0.2725, 0.6939], ["C", "1a", 0.9223, 0.8931, 0.0821], ["C", "1a", 0.9279, 0.0311, 0.2842], ["C", "1a", 0.9868, 0.304, 0.8293], ["O", "1a", 0.1776, 0.7267, 0.2742], ["O", "1a", 0.3321, 0.4485, 0.6678], ["O", "1a", 0.3373, 0.6984, 0.0721], ["O", "1a", 0.3789, 0.5286, 0.8585], ["O", "1a", 0.7062, 0.8561, 0.9172], ["O", "1a", 0.7098, 0.3599, 0.0049], ["O", "1a", 0.7623, 0.6953, 0.0533], ["O", "1a", 0.801, 0.5087, 0.8547]], "relaxed_in": "r²SCAN+rVV10", "starting_structure": "a measured one from the Crystallography Open Database"}, "ground_state": {"method": "r²SCAN+rVV10", "program": "dft", "energy_above_hull_meV_per_atom": 153, "band_gap_eV": 1.86, "magnetic_order": "ferromagnetic", "kind_of_order_is_decided_in_this_method": false}, "notes_on_the_results": {"notes": ["The valence top is in the majority spin, and the conduction bottom in the other.", "The remaining notes are on the crystal's structure and ground state.", "The crystal's relaxation moved far from the starting structure.", "The magnetic order is undecided, since the lowest states are too close to rank with confidence."]}, "run_times": {"this_property": ["HSE06 single point with band energies (77 atoms, 12 k-points, bands at 4 k-points, spin-polarised): 2.1 min on 32 vCPUs (AMD EPYC)."]}}